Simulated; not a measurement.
{"formula": "KBiMn2Cl8", "space_group": "P-1", "property": "effective masses", "method": {"name": "r²SCAN+U+rVV10 without spin–orbit coupling or phonons, as the bare bands' conductivity masses, averaged over each edge's carriers at 300 K", "program": "The DFT code and BoltzTraP2 26.3.1"}, "notes": ["A carrier's mass is the harmonic mean over directions.", "The distance to the next band is the least at one k-point, among the states within 0.1 eV of the edge.", "Spin–orbit coupling on its heavy atoms can change the masses markedly.", "The moments are held in their order, which a real crystal may have lost at 300 K. Another order, even of nearly the same energy, can halve or double a heavy mass.", "These masses can depend strongly on the U, and with the same U two codes differed by a quarter in one of our tests. Real carriers in such a crystal may hop as small polarons, which are left out.", "The remaining notes are on the crystal's structure and ground state.", "In our tests on five chlorides and bromides, the gap in r²SCAN with a U was up to 1.5 eV too narrow.", "With spin–orbit coupling a gap in r²SCAN+U+rVV10 is usually too narrow, so it needn't be nearer the real one than the gap without.", "r²SCAN+U+rVV10 can choose the wrong magnetic order, or give one to a crystal that really has none."], "caution": "Some of these results are doubtful; see the notes after them.", "values": {"electron_mass_mₑ": 2.3, "electron_masses_by_direction_mₑ": {"at 3° from [1−10]": 1.0, "at 2° from [110]": 4.7, "at 2° from the normal to the ab plane": 10}, "electron_density_of_states_mass_mₑ": 3.9, "effective_density_of_conduction_states_at_300_K_per_cm3": 1.9e+20, "distance_to_the_next_conduction_band_of_its_spin_eV": 0.11, "hole_mass_mₑ": 5.1, "hole_masses_by_direction_mₑ": {"at 20° from [1−11]": 3.6, "at 18° from [110]": 6.0, "at 6° from [10−1]": 6.9}, "hole_density_of_states_mass_mₑ": 4.1, "effective_density_of_valence_states_at_300_K_per_cm3": 2.1e+20, "distance_to_the_next_valence_band_of_its_spin_eV": 0.12}, "structure": {"cell": {"a": 6.192, "b": 6.324, "c": 8.452, "alpha": 83.56, "beta": 81.89, "gamma": 85.38}, "sites": [["K", "1a", 0, 0, 0], ["Bi", "1b", 0, 0, 0.5], ["Mn", "2i", 0.459, 0.4776, 0.2243], ["Cl", "2i", 0.2399, 0.7954, 0.7213], ["Cl", "2i", 0.2535, 0.3373, 0.4848], ["Cl", "2i", 0.2921, 0.8435, 0.2599], ["Cl", "2i", 0.2791, 0.3684, 0.0111]], "relaxed_in": "r²SCAN+U+rVV10 (U = 1.7 eV on Mn)", "starting_structure": "a calculated one from the Alexandria database"}, "ground_state": {"method": "r²SCAN+U+rVV10", "program": "dft", "energy_above_hull_meV_per_atom": 74, "magnetic_order": "antiferromagnetic"}, "notes_on_the_results": {"notes": ["The magnetic cell is twice as large as the crystal's primitive cell. That folds the bands, so the next band can be the same one, brought from another wavevector."], "on_the_method": {"known_error": "We have no test on magnets or on bands as narrow as its holes', whose masses depend strongly on the functional and the U, and whose real carriers often hop as small polarons."}}, "run_times": {"this_property": ["r²SCAN+U+rVV10 single point with band energies, 6 runs (24 atoms, 72 k-points, spin-polarised): from 36 s (bands at 1 k-point) to 5.2 min (bands at 320 k-points) on 16 vCPUs, summing to 12 min.", "BoltzTraP2, band interpolation and Boltzmann transport (24 atoms, 12 bands, 567 irreducible k-points): 5 s on 4 vCPUs (Intel Xeon).", "Together these used 3.3 vCPU-hours."]}}